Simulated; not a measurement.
{"formula": "Fr3K2AgSb2", "space_group": "R-3m", "property": "refractive index and optical absorption", "method": {"name": "r²SCAN+rVV10 by independent particles, moved to HSE06's gap, without excitons, local fields, phonons or spin–orbit coupling", "program": "dft", "known_error": "In our tests on 54 crystals with direct gaps over 1.2 eV, it missed the refractive index measured below the gap by 3% on average, while Abbe numbers were about a quarter too high, and absorption near the edge was often only half the measured."}, "notes": ["If p, d or f levels of Sb form a band edge, spin–orbit coupling mixes them, which can shrink the spread between polarisations.", "The onsets share the error of HSE06's gap. In our tests on 80 compounds of Cu or Ag, HSE06 missed the measured gap by 0.35 eV on average, and was usually too narrow.", "Coordinates of k are in the reciprocal axes of the conventional cell.", "The remaining notes are on the crystal's structure and ground state.", "Nearly all the compounds of Fr from which the hull is built are copies of like elements' compounds, so a missing competing phase is likelier than usual.", "The gap in r²SCAN+rVV10 is typically 20 to 30% too narrow, by our tests.", "With spin–orbit coupling a gap in r²SCAN+rVV10 is usually too narrow, so it needn't be nearer the real one than the gap without."], "caution": "Some of these results are doubtful; see the notes after them.", "values": {"refractive_index_at_long_wavelengths": 2.68, "electronic_permittivity": 7.17, "refractive_index_at_589_nm": 3.77, "refractive_index_at_589_nm_by_polarisation": {"across c": 3.56, "along c": 4.17}, "birefringence_at_long_wavelengths": 0.279, "birefringence_at_589_nm": 0.609, "abbe_number": null, "onset_of_direct_absorption_at_1_per_μm_eV": 1.76, "onset_above_band_gap_eV": 0.39, "onset_of_direct_absorption_at_10_per_μm_eV": 2.13, "direct_absorption_at_589_nm_per_μm": 9.0, "efficiency_of_an_ideal_solar_cell_0.5_μm_thick_by_direct_absorption_percent": 20.2}, "structure": {"cell": {"a": 6.275, "c": 29.444}, "sites": [["Fr", "3a", 0, 0, 0], ["Fr", "6c", 0, 0, 0.1374], ["K", "6c", 0, 0, 0.2852], ["Ag", "3b", 0, 0, 0.5], ["Sb", "6c", 0, 0, 0.4084]], "relaxed_in": "r²SCAN+rVV10", "starting_structure": "a guess, made by putting other elements into another crystal's structure, with its cell estimated from like compounds, by learned potentials and a fit to DFT's volumes"}, "ground_state": {"method": "r²SCAN+rVV10", "program": "dft", "energy_above_hull_meV_per_atom": 0, "magnetic_order": "none"}, "notes_on_the_results": {"notes": ["Every transition is moved up by 0.13 eV, which makes the least direct gap 1.71 eV, as in HSE06. The band gap in HSE06 is 1.37 eV, and without phonons nothing is absorbed between the two.", "The transition across r²SCAN+rVV10's least direct gap, at a point near k = (0, 0.01, 0.12), is allowed: its Kane energy 2|p|²/m is 2.10 eV, as a mean over polarisations (3.1 across c and 0.01 along c). That is summed over the 2 transitions within about 0.03 eV of the lowest. Another strong transition lies only 0.08 eV higher, and isn't counted.", "Some polarisation reaches 1 per μm at 1.73 eV, and at 1.89 eV all of them do, a spread of 0.15 eV. By axis, it is first reached at 1.73 eV across c and 1.89 eV along c.", "Up to 9 eV, the mean ε₂, smoothed by 0.1 eV, has peaks of 11 at 2.5 eV and 7.2 at 4.1 eV.", "Light of 589 nm lies above the direct gap, so the index there is the real part of a complex one, which we haven't tested and which can change fast with the wavelength. The mean index doesn't rise from 656 nm to 486, where it is 3.45 and 3.21, so it has no Abbe number.", "Sunlight (AM1.5G) offers 33.9 mA/cm² above the band gap of 1.37 eV, of which a film 500 nm thick on a mirror, with no reflection at its front, absorbs 20.6 by direct transitions. With only the radiative loss of a perfect absorber with that gap, a film's efficiency would be 20.2%. With so indirect a gap a real film also absorbs with a phonon's help, as silicon does, and could be far more efficient.", "Spin–orbit coupling, which is left out, narrows the least direct gap by 0.20 eV, and may move the onsets by as much. The absorption at 589 nm could then be much stronger."]}, "run_times": {"this_property": ["HSE06 single point with band energies (8 atoms, 49 k-points, bands at 7 k-points): 13 s on 32 vCPUs (AMD EPYC).", "r²SCAN+rVV10 single point with independent-particle optics, 2 runs (8 atoms, 49 k-points): 24 s (1 k-point for the optics, 19 empty bands) and 1.8 min (56 empty bands, k·p interpolation between the k-points) on 4 vCPUs (AMD EPYC).", "Together these used 16 vCPU-minutes."]}}